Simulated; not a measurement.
{"subject": "Diffusion of one In adatom on monolayer 1T-ZrS₂", "series": ["Adatoms on monolayer 1T-ZrS₂, in which the adatom changes", "In adatoms on free-standing monolayers, in which the monolayer changes"], "substrate": "The cell has Zr₁₆S₃₂ and one adatom, in 14.71 × 14.71 Å at 60°, and is 18.4 Å high. The sheet is free-standing, with no atom held, and its unstrained r²SCAN+rVV10 lattice constant is 3.678 Å. The clean slab was relaxed in each semilocal method, also from one random shake, which found nothing lower by over 0.02 eV.", "method": {"r²SCAN+rVV10": "Plane-wave PAW in the DFT code, with a cutoff of 450 eV (the middle of a smooth one), 2 × 2 k-points centred on Γ, Gaussian smearing of 0.01 eV extrapolated to zero, and a dipole correction. Spin is collinear, with a free moment. Each site and saddle is converged to 0.03 eV/Å on DFT's own forces, and each saddle's DFT curvature along its path is negative or nearly zero, unless a doubt says otherwise. Forces had an SCF tolerance of 1e-6 eV an atom, which is looser than the default. Each energy had the default, and the program's search for lower electronic states.", "rev-vdW-DF2": "Converged in the same way at its own lattice constant (-0.4%), with a cutoff of 420 eV. Its points began at r²SCAN+rVV10's, and it had no search of its own for other sites or paths.", "PBEsol": "Converged in the same way at its own lattice constant (-1.2%), with a cutoff of 420 eV. Its points began at r²SCAN+rVV10's, and it had no search of its own for other sites or paths.", "HSE06+D3(BJ)": "Single points on r²SCAN+rVV10's structures, at 420 eV, with the search for lower electronic states. D3 has its published weights, under which its coefficients can jump along a path, so the barriers are HSE06's without it. Only each route's highest saddle was repeated.", "search": "The learned potential PET-MAD-S v1.6.0, corrected to this case's 13 r²SCAN+rVV10 points, proposed the structures. From 8 unlike places it found 2 sites and traced 1 path between sites. Exchange with the surface's atoms isn't covered. Every energy here is DFT's, but which sites a saddle joins, and the stability of each point in other directions, rest on that corrected potential.", "left_out": "The energies have no zero-point or thermal part, and no spin–orbit coupling. The cell is neutral, and the surface has no defects but those named."}, "known_errors": ["Against 87 measured barriers on flat faces, mostly of metals, r²SCAN+rVV10's median error is 26% (0.08 eV), more often too high than too low, which misses our mark of 20%. Between cases that share an adatom or a substrate and differ by over 0.1 eV, it has the right order in 169 of 186 pairs, with a mean error of 47% of the mean difference. The measurements have errors too, and those of different laboratories sometimes differ severalfold. Only 9 of them aren't on metals (Ge(001), Si(001), TiO2(110), graphene), and there the median error is 31% (0.09 eV), or 26% in PBEsol.", "Against 26 measured adsorption energies of metal atoms, nearly all on metals, r²SCAN+rVV10's median error is 26% (0.53 eV; always guessing the measured median gives 15%), and it binds too strongly in 21. That misses our mark of 10%.", "A harder search from other starts, begun on another potential, was made for 10 random cases of this sort. It changed 1 of 8 barriers by over 0.03 eV (+0.03 eV), and 1 more had a value in only one of the searches. Rearranged structures are only met by chance, and it met one over 0.1 eV below the usual search's lowest in none of those cases. In one its lowest site was 0.4 eV (15%) higher.", "In 5 random cases on sheets, a wider cell changed barriers by a mean of 0.01 eV (2% of their mean size) and at most 0.02 eV, and adsorption energies by a mean of 0.03 eV (1% of their mean size) and at most 0.08 eV. In 1 case the larger cell gave no barrier."], "meanings": "An adsorption energy is from the clean slab and the free atom, and is negative where the atom binds. A barrier for hopping is the highest saddle on the lowest route that was found from the adatom's lowest site to a copy of it, less that site's energy. A structure counts as rearranged, and not as a site, if an atom of the slab has left its place, or if the adatom lies over 2 Å below where it would touch the slab from above (by covalent radii).", "doubts": ["Some of these results are doubtful; see the notes after them."], "energies_eV": {"barrier for hopping, in the easiest direction": {"r²SCAN+rVV10": 0.118, "rev-vdW-DF2": 0.102, "PBEsol": 0.144, "HSE06": 0.098}, "adsorption energy": {"r²SCAN+rVV10": -2.506, "rev-vdW-DF2": -2.552, "PBEsol": -2.722, "HSE06+D3(BJ)": -2.492}}, "agreement_between_methods": ["The barrier for hopping spans 0.046 eV among these 4 methods, or 40% of their mean size.", "The adsorption energy spans 0.230 eV among these 4 methods, or 9% of their mean size.", "They agree on the sign of each energy that more than one of them gives."], "rates_per_second": {"about": "At 25, 100, 250 and 400 °C, for crossing one copy of that saddle from the site that its barrier counts from, by transition-state theory with no tunnelling or recrossing. Every method takes r²SCAN+rVV10's prefactors, which treat the adatom alone, on a held slab, as a quantum harmonic oscillator. The prefactors haven't been checked against measurements, and an error of 0.1 eV in a barrier changes a rate 49-fold at 25 °C and 5.6-fold at 400 °C.", "hopping, in the easiest direction": {"prefactor": "1.2e12, 1.2e12, 1.2e12, 1.2e12 (from vibrations of 1.5, 1.5 and 2.7 THz at the site, and 1.9 and 2.9 THz across the saddle)", "note": "The barrier is under 3 kT from 250 °C in r²SCAN+rVV10, rev-vdW-DF2 and HSE06, and from 400 °C in PBEsol. The motion is then no longer by separate hops, and the rate is only a scale.", "r²SCAN+rVV10": "1.2e10, 3.0e10, 8.5e10, 1.5e11", "rev-vdW-DF2": "2.2e10, 4.9e10, 1.2e11, 2.0e11", "PBEsol": "4.3e9, 1.3e10, 4.8e10, 9.7e10", "HSE06": "2.6e10, 5.5e10, 1.3e11, 2.2e11", "fastest_over_slowest": "6, 4.2, 2.8, 2.2"}}, "routes_in_r²SCAN+rVV10": {"barrier for hopping, in the easiest direction": "Routes of this height span the whole plane. On the corrected potential one of them has 2 moves, of 2.1 and 2.1 Å, and advances by (3.7, 0.0) Å."}, "sites_and_saddles_in_r²SCAN+rVV10": {"lowest site": {"place": "the site above a chalcogen of the lower plane", "nearest_neighbours_A": "3 S at 2.88", "height_over_the_clean_slab's_outermost_atom_A": 1.96, "most_displaced_atom_of_the_slab": "Zr, by 0.10 Å", "adatom's_Bader_charge_e": 0.75, "adatom's_Hirshfeld_moment_muB": 0.0, "cell's_moment_muB": 0.47, "atoms_around_the_adatom_A": "In 0.00 0.00 0.00; S -1.81 -1.05 -1.97; S 0.00 2.09 -1.97; S 1.81 -1.05 -1.97; Zr 0.00 -2.15 -3.50; Zr -1.86 1.08 -3.50; Zr 1.86 1.08 -3.50"}, "saddle of the hop": {"energy_over_the_lowest_site_eV": 0.118, "place": "1.0 Å from the site above Zr", "nearest_neighbours_A": "2 S at 2.79, 1 S at 3.71, 1 S at 3.79, 1 Zr at 3.86", "height_over_the_clean_slab's_outermost_atom_A": 2.07, "most_displaced_atom_of_the_slab": "Zr, by 0.21 Å", "adatom's_Bader_charge_e": 0.74, "adatom's_Hirshfeld_moment_muB": 0.0, "cell's_moment_muB": 0.49, "adatom's_rough_share_of_the_motion_along_the_path": 0.97, "atoms_around_the_adatom_A": "In 0.00 0.00 0.00; S -0.87 -1.58 -2.12; S 0.93 1.55 -2.12; S -2.65 1.53 -2.09; S 2.75 -1.59 -2.06; Zr -0.90 0.52 -3.72"}, "other site 1": {"energy_over_the_lowest_site_eV": 0.027, "place": "the site above Zr", "nearest_neighbours_A": "3 S at 2.90, 1 Zr at 3.70", "height_over_the_clean_slab's_outermost_atom_A": 1.99, "most_displaced_atom_of_the_slab": "Zr, by 0.26 Å", "adatom's_Bader_charge_e": 0.72, "adatom's_Hirshfeld_moment_muB": 0.0, "cell's_moment_muB": 0.47, "atoms_around_the_adatom_A": "In 0.00 0.00 0.00; S 0.00 -2.06 -2.04; S 1.78 1.03 -2.04; S -1.78 1.03 -2.04; Zr 0.00 0.00 -3.70; S 3.65 -2.11 -1.98; S -3.65 -2.11 -1.98; S 0.00 4.22 -1.98"}}, "clean_surface": {"band_edges_on_a_Γ_centred_3x3_mesh_from_the_vacuum_eV": {"r²SCAN+rVV10": [-6.8, -5.26], "HSE06+D3(BJ)": [-7.11, -5.08]}, "the_same_at_the_k_points_of_the_adatom's_runs,_which_can_miss_the_edges": {"r²SCAN+rVV10": [-6.8, -5.27], "HSE06+D3(BJ)": [-7.11, -5.08]}}, "free_atom": {"moment_muB": {"r²SCAN+rVV10": 1.0, "rev-vdW-DF2": 1.0, "PBEsol": 1.0, "HSE06+D3(BJ)": 1.0}}, "notes_on_the_results": {"doubts": ["In r²SCAN+rVV10 the lowest site, saddle of the hop and other site 1 have partly filled or nearly touching levels, so the energy and moment there may depend on the cell and the k-mesh, and no polaron was sought.", "For the lowest site, the program warned in HSE06+D3(BJ) that D3's coefficients switch near this geometry, which affects the adsorption energy.", "For the lowest site and saddle of the hop, the program warned in HSE06+D3(BJ) of excitonic instability.", "For the lowest site and saddle of the hop, the program warned in HSE06+D3(BJ) that the state's uneven filling of the k-points may be an artefact of exact exchange.", "In HSE06+D3(BJ) the lowest site and saddle of the hop have partly filled or nearly touching levels, so the energy and moment there may depend on the cell and the k-mesh, and no polaron was sought."]}, "run_times": ["r²SCAN+rVV10 scan of a sheet's lattice constant in the DFT code (3 atoms): 15 s on 8 vCPUs (AMD EPYC).", "r²SCAN+rVV10 relaxation of a clean slab (48 atoms): 91 s on 16 vCPUs (AMD EPYC).", "search for sites and paths on the learned potential PET-MAD-S v1.6.0 (49 atoms): 31 s on 8 vCPUs (AMD EPYC).", "r²SCAN+rVV10 single points that steer the search in the DFT code, 4 runs (49 atoms): 11 to 22 s each on one H100.", "search for sites and paths on the learned potential PET-MAD-S v1.6.0, corrected to the DFT points so far, 2 runs (49 atoms): 78 to 85 s each on 8 vCPUs (Intel Xeon).", "r²SCAN+rVV10 points that settle a minimum, and its search for lower states, in the DFT code, 2 runs (49 atoms): 33 to 39 s each on one H100.", "r²SCAN+rVV10 points that settle a saddle, and its search for lower states, in the DFT code (49 atoms): 39 s on one H100.", "r²SCAN+rVV10 single point of a clean slab, with the search for lower states, in the DFT code (48 atoms): 91 s on 16 vCPUs (AMD EPYC).", "r²SCAN+rVV10 states of a free atom in the DFT code (1 atoms): 169 s on 8 vCPUs (AMD EPYC).", "r²SCAN+rVV10 single point of a clean slab, for its band edges, in the DFT code (48 atoms): 8 s on one H200.", "r²SCAN+rVV10 single points for the adatom's vibrations in the DFT code, 2 runs (49 atoms): 20 to 22 s each on one H100.", "rev-vdW-DF2 scan of a sheet's lattice constant in the DFT code (3 atoms): 20 s on 8 vCPUs (AMD EPYC).", "rev-vdW-DF2 relaxation of a clean slab, 2 runs (48 atoms): 13 to 60 s each on 16 vCPUs (AMD EPYC).", "rev-vdW-DF2 single point of a clean slab, with the search for lower states, in the DFT code (48 atoms): 45 s on 16 vCPUs (AMD EPYC).", "rev-vdW-DF2 states of a free atom in the DFT code (1 atoms): 131 s on 8 vCPUs (AMD EPYC).", "rev-vdW-DF2 points that settle a minimum, and its search for lower states, in the DFT code, 2 runs (49 atoms): 23 to 30 s each on one H100.", "rev-vdW-DF2 points that settle a saddle, and its search for lower states, in the DFT code (49 atoms): 29 s on one H100.", "PBEsol scan of a sheet's lattice constant in the DFT code (3 atoms): 11 s on 8 vCPUs (AMD EPYC).", "PBEsol relaxation of a clean slab, 2 runs (48 atoms): 12 to 39 s each on 16 vCPUs (AMD EPYC).", "PBEsol single point of a clean slab, with the search for lower states, in the DFT code (48 atoms): 30 s on 16 vCPUs (AMD EPYC).", "PBEsol states of a free atom in the DFT code (1 atoms): 49 s on 8 vCPUs (AMD EPYC).", "PBEsol points that settle a minimum, and its search for lower states, in the DFT code, 2 runs (49 atoms): 20 to 25 s each on one H100.", "PBEsol points that settle a saddle, and its search for lower states, in the DFT code (49 atoms): 25 s on one H100.", "HSE06+D3(BJ) single point of a clean slab, with the search for lower states, in the DFT code (48 atoms): 27 s on one H200.", "HSE06+D3(BJ) states of a free atom in the DFT code (1 atoms): 73 s on 8 vCPUs (AMD EPYC).", "HSE06+D3(BJ) single point of a clean slab, for its band edges, in the DFT code (48 atoms): 14 s on one H200.", "HSE06+D3(BJ) single points, with the search for lower states, in the DFT code (49 atoms): 60 s on one H100."]}